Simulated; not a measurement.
{"formula": "ZrSiO4", "space_group": "I4_1/amd", "property": "the electronic and static permittivities, Born charges and optical vibrations at Γ", "method": {"name": "the dielectric response, starting from the crystal as relaxed in HSE06", "program": "our DFT code", "run_in": "HSE06", "as_run": ["Our DFT code calculated the response to a field and the vibrations at Γ by perturbation theory in HSE06, for the relaxed crystal."], "by_quantity": ["birefringence: HSE06, of the electrons alone, at long wavelengths; in size", "refractive index: HSE06, of the electrons alone, at long wavelengths"], "in_general": "Perturbation theory gives the electronic permittivity and, except in most magnets, the Born charges. Where it can't take the ground state's functional, another stands in. Harmonic vibrations give the ions' part. Against measurements, r²SCAN's electronic permittivity was typically 5% off (HSE06's 2%), at worst 31% high or 66% low, and the top frequency 3%. Across 120 crystals, r²SCAN's static permittivity was typically 4% off below 20, and 21% above. Our DFT code gives the electrons' response and force constants. A repeat uses VASP. Our own scripts take slopes where runs give only forces or Berry phases, impose symmetry and sum rules, find the modes, and apply Gonze and Lee's formulas."}, "notes": ["Our DFT code calculated the response to a field and the vibrations at Γ by perturbation theory in HSE06, for the relaxed crystal."], "structure": {"origin_choice": 2, "cell": {"a": 6.615, "c": 5.969}, "sites": [["Zr", "4a", 0, 0.75, 0.125], ["Si", "4b", 0, 0.25, 0.375], ["O", "16h", 0, 0.0662, 0.1952]], "relaxed_in": "HSE06", "starting_structure": "a measured one from the Crystallography Open Database"}, "values": {"electronic_permittivity": 3.68, "static_permittivity": 12.1, "refractive_index": 1.919, "birefringence": 0.056, "lowest_optical_vibration_at_Γ_in_cm⁻¹": 146, "highest_vibration_at_Γ_without_the_longitudinal_shift_in_cm⁻¹": 1018, "highest_vibration_at_Γ_with_the_longitudinal_shift_in_cm⁻¹": 1111}, "notes_on_the_results": {"notes": ["Electronic permittivity ε∞, with the ions held: 3.61 in the plane of a and b and 3.83 along c, with a mean of 3.68. Well below the gap and above the vibrations, the mean gives a refractive index of 1.919, and the birefringence is 0.056, with the higher index for a field along c.", "Born charges in e, as means over directions: Zr +5.13, Si +3.58 (principal values +3.20, +3.20 and +4.34), O −2.18 (principal values −3.18, −2.19 and −1.16).", "Static permittivity, with the ions free and the cell held: 12.3 in the plane of a and b and 11.7 along c, with a mean of 12.1. Of the 8.41 that the ions add to the mean, 4.48 comes from the vibration at 272 cm⁻¹ (kinetic energy 48% Zr and 44% O), 2.22 from that at 328 cm⁻¹ (56% O and 43% Zr) and 0.83 from that at 872 cm⁻¹ (62% O and 38% Si). The polar vibrations' mean frequency, weighted by what each adds and taken over inverse squares, is 312 cm⁻¹.", "Optical vibrations at Γ, without the longitudinal shift, run from 146 to 1018 cm⁻¹, and number 33. The lowest one's kinetic energy is 100% O, and the highest one's 64% O and 36% Si. With the field that a long polar wave brings, the highest frequency in any direction is 1111 cm⁻¹, and that vibration's kinetic energy is 53% O and 47% Si."]}, "run_times": {"this_calculation": ["Our DFT code, HSE06 DFPT Γ-point phonons with their ground state (12 atoms, 4×4×4 k-mesh): 11 min on 16 vCPUs (Intel Xeon).", "Our DFT code, HSE06 single point (12 atoms, 3×3×3 k-mesh): 14 s on 16 vCPUs (Intel Xeon).", "Our DFT code, HSE06 DFPT permittivity and Born charges with their ground state (12 atoms, 3×3×3 k-mesh, 4×4×4 k-mesh for the field's response in a reduced basis, 3×3×3 k-mesh for the exact exchange in that response): 8.9 min on 16 vCPUs (AMD EPYC).", "Together these used 5.3 vCPU-hours."]}}